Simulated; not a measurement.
{"property": "binding energies and charge levels of a defect pair", "host": "zinc-blende GaP", "formula": "GaP", "space_group": "F-43m", "defect": "Zn on a site of Ga next to an interstitial H", "symbol": "Zn_Ga–H_i", "method": "The defects' values and the gaps are calculated by DFT, and not measured. The main ones are the hybrid HSE06's, with r²SCAN's beside them where those were obtained. The program is the DFT code, a plane-wave PAW code, at 420 eV, with one mean-value k-point in each supercell. In every functional the cell is held at r²SCAN's lattice, and the host's sites and the distances between them are r²SCAN's. At each charge r²SCAN relaxed many starts in the small cell (sites, bonds made or broken, spins and random moves), and the best of those in the main cell. HSE06 then relaxed the best few at the charges that might be stable, with further starts where a carrier might settle on one atom. In the main cell the lowest states' energies add r²SCAN's change from that k-point to a 2×2×2 mesh. Charged cells have Kumagai and Oba's correction (Phys. Rev. B 89, 195205), by our own code, with the static permittivity. Band edges are the perfect crystal's in the same functional, a hybrid's from a coarse mesh plus r²SCAN's change to a fine one, and they aren't shifted to the measured gap. As a check of the size, r²SCAN's lowest structures were relaxed again in the large cell. There is no spin–orbit coupling, dispersion term or vibrational energy. Each run's spin is collinear and fixed. Open shells with no net spin were tried only on dangling bonds in a covalent crystal, or where some moments had turned over by themselves. Holes on separate anions were mostly tried only with parallel spins, so their net spin is undecided.", "known_error": "Against 60 measured levels of pairs, most of them in Si and none a deep one in an oxide, this method's HSE06 missed by 0.09 eV on average and by at most 0.42, so close levels or spins may be in the wrong order, and 14 of the 60 came out metastable or at or beyond a band's edge. Against 18 measured binding energies HSE06 missed by 0.21 eV on average and by at most 0.74, nearly always binding too strongly. Other functionals' values weren't checked against measurements. Levels in wide-gap oxides and nitrides are probably less sure, since they move with the share of exact exchange. The large cell moved about 95% of r²SCAN's levels and bindings by 0.09 eV or less, though it tends to move a layered host's further. Searching 61 defects again, with three times the random moves, found a lower state in HSE06 for 5 of them, by 0.2 to 0.5 eV, and at 7 of 183 stable charges.", "definitions": "The two parts are nearest neighbours of their kinds of site, and an interstitial lies beside its partner or on an atom beside it. A binding energy is the separate parts' energy less the pair's, so it's positive where they attract. At a fixed charge the parts share it in the cheapest way that their counted states allow, which may leave a hole (h⁺) or an electron (e⁻) to the crystal. At a given Fermi level each has its own stable charge, and electrons come and go at that level. A neutral defect is the lowest of its neutral state and its charged ones with their carriers given to the crystal, at the band's edge or self-trapped. Each charge has the lowest sites, shape and spin that were found for it, so a level may join states on unlike sites. Levels are thermodynamic. Stable charges, structures and unlabelled values are HSE06's. A level at or just beyond an edge is of a localised state, and may lie inside the real gap, above all where HSE06's is too narrow. Another functional's values are for the same charges, from its own valence band, and may lie outside its own gap. They're left out where no such state was obtained in it, or its lowest isn't counted. A state isn't counted if a carrier has over 30% of its weight spread on the far half of the atoms, so shallow, hydrogen-like levels are missing, and such a donor or acceptor shows as charged across the gap. Nor is one in which the host breaks down at an extreme charge, by joining its anions with more holes than the parts bring or by further atoms leaving their sites, though most that have a milder charge's shape do count, as do most pairs with v_O at +2. Such states weren't searched in full. A state's energy is its cell's less the perfect cell's, with its electrons exchanged at the valence band's top and no reservoir for its atoms. Its nearest atoms are in Å from its middle. An atom's moment is the spin in its share of the cell, which can be a neighbour's dangling bond's. A small v is a vacancy.", "notes_with_values_in_HSE06_unless_they_name_another_method": [], "band_gap_eV": {"HSE06": 2.24, "r2SCAN": 1.84}, "binding_energies": {"at_fixed_charge": [{"reaction": "Zn_Ga(-1) + H_i(+1) → Zn_Ga–H_i(0)", "binding_eV": {"HSE06": 0.92, "r2SCAN": 0.9, "r2SCAN_in_the_large_cell": 0.9}}, {"reaction": "Zn_Ga(-1) + H_i(-1) → Zn_Ga–H_i(-2)", "binding_eV": {"HSE06": -0.41, "r2SCAN": -0.4, "r2SCAN_in_the_large_cell": -0.4}}], "by_fermi_level_in_HSE06": [{"fermi_level": "the valence band's top", "reaction": "Zn_Ga(-1) + H_i(+1) → Zn_Ga–H_i(0)", "binding_eV": {"HSE06": 0.92}}, {"fermi_level": "mid-gap", "reaction": "Zn_Ga(-1) + H_i(+1) → Zn_Ga–H_i(0)", "binding_eV": {"HSE06": 0.92}}, {"fermi_level": "the conduction band's bottom", "reaction": "Zn_Ga(-1) + H_i(-1) → Zn_Ga–H_i(-2)", "binding_eV": {"HSE06": -0.41}}], "between_neutral_defects_in_HSE06": {"binding_eV": {"HSE06": 2.55}, "with_their_carriers_in_the_crystal": ["Zn_Ga(-1)"]}}, "stable_charges_in_HSE06": [0, -2], "charge_transition_levels": [{"transition": "(0/-2)", "above_valence_band_eV": {"HSE06": 1.96, "r2SCAN": 1.67, "r2SCAN_in_the_large_cell": 1.67}, "below_conduction_band_in_HSE06_eV": 0.28}], "levels_of_metastable_charges_between": [{"transition": "(-1/-2)", "above_valence_band_eV": {"HSE06": 1.4, "r2SCAN": 1.17}, "below_conduction_band_in_HSE06_eV": 0.83}], "parts_alone": {"Zn_Ga": {"stable_charges_in_HSE06": [-1], "charge_transition_levels": []}, "H_i": {"stable_charges_in_HSE06": [1, -1], "charge_transition_levels": [{"transition": "(+1/-1)", "above_valence_band_eV": {"HSE06": 1.29, "r2SCAN": 1.02, "r2SCAN_in_the_large_cell": 1.03}, "below_conduction_band_in_HSE06_eV": 0.95}], "levels_of_metastable_charges_between": [{"transition": "(+1/0)", "above_valence_band_eV": {"HSE06": 1.62, "r2SCAN": 1.31, "r2SCAN_in_the_large_cell": 1.31}, "below_conduction_band_in_HSE06_eV": 0.61}, {"transition": "(0/-1)", "above_valence_band_eV": {"HSE06": 0.96, "r2SCAN": 0.74, "r2SCAN_in_the_large_cell": 0.74}, "below_conduction_band_in_HSE06_eV": 1.28}]}}, "states": [{"method": "HSE06, with r²SCAN's change to the finer mesh in its energy", "charge": 0, "stable_for_fermi_levels_eV": [0.0, 1.96], "net_spin_μB": 0, "structure": "One Zn lies 0.60 Å from a 4-fold site of Ga, with 1 H at 1.90 Å and 3 P at 2.30 Å. One H lies between the sites, with 1 P at 1.41 Å. Those two atoms are 1.90 Å apart.", "energy_eV": {"HSE06": 449.649}, "of_which_Kumagai_Oba_correction_eV": 0, "nearest_atoms": ["Zn 0.55 0.55 -0.54", "H -0.55 -0.55 0.54", "P -1.36 -1.36 1.36", "P 1.61 1.61 1.20", "P 1.61 -1.19 -1.60", "P -1.19 1.61 -1.60", "Ga -2.60 -2.59 -0.23", "Ga -2.60 0.24 2.60", "Ga 0.23 -2.59 2.60"], "next_state_found": {"method": "HSE06", "higher_by_eV": {"HSE06": 0.46}, "net_spin_μB": 0, "structure": "One Zn lies 0.35 Å from a 4-fold site of Ga, with 3 P at 2.31 Å. One H lies between the sites, with 1 P at 1.42 Å. Those two atoms are 4.42 Å apart."}}, {"method": "HSE06, with r²SCAN's change to the finer mesh in its energy", "charge": -1, "stable_for_fermi_levels_eV": null, "net_spin_μB": 1, "structure": "One Zn lies on a 4-fold site of Ga, with 4 P at 2.33 to 2.42 Å and 1 H at 2.44 Å. One H lies between the sites, with 1 P at 1.51 Å. Those two atoms are 2.44 Å apart. Its largest moments, in μB, are 0.26 on Ga, 0.21 on H and 0.10 on P.", "energy_eV": {"HSE06": 452.164}, "of_which_Kumagai_Oba_correction_eV": 0.109}, {"method": "HSE06, with r²SCAN's change to the finer mesh in its energy", "charge": -2, "stable_for_fermi_levels_eV": [1.96, 2.24], "net_spin_μB": 0, "structure": "One H lies between the sites, with 1 Ga at 1.70 Å. One Zn lies on a 4-fold site of Ga, with 4 P at 2.36 to 2.37 Å and 1 H at 2.49 Å. Those two atoms are 2.49 Å apart.", "energy_eV": {"HSE06": 453.568}, "of_which_Kumagai_Oba_correction_eV": 0.424, "nearest_atoms": ["H -0.73 -0.69 -0.73", "Zn 0.73 0.69 0.73", "Ga -1.67 0.36 -1.67", "Ga 0.69 -2.00 -1.98", "Ga -1.98 -2.00 0.69", "P -0.59 2.12 -0.59", "P 2.10 2.05 2.10", "P -0.64 -0.68 2.09", "P 2.09 -0.67 -0.64", "P -0.65 -3.43 -0.65", "P -0.61 -0.72 -3.47", "P -3.47 -0.72 -0.61"], "next_state_found": {"method": "HSE06", "higher_by_eV": {"HSE06": 0.49}, "net_spin_μB": 0, "structure": "One Zn lies on a 4-fold site of Ga, with 4 P at 2.36 Å and 1 H at 2.94 Å. One H lies between the sites, with 1 P at 1.53 Å. Those two atoms are 2.94 Å apart."}}], "search": {"charges_tried": [-4, -3, -2, -1, 0, 1, 2], "r2SCAN_relaxations_in_the_small_cell": 294, "r2SCAN_relaxations_in_the_main_cell": 24, "HSE06_relaxations": 10}, "host_crystal": {"lattice": "relaxed in r²SCAN", "primitive_cell_Å": ["2.7255 -2.7255 0.0000", "-2.7255 0.0000 -2.7255", "2.7255 2.7255 0.0000"], "atoms_Å": ["Ga 0.0000 0.0000 0.0000", "P 1.3628 -1.3628 -1.3627"], "static_permittivity_in_r2SCAN_xx_yy_zz": [11.4, 11.4, 11.4], "supercells": {"small": {"atoms": 64, "nearest_image_Å": 10.9}, "main": {"atoms": 216, "nearest_image_Å": 16.4, "matrix": [[-3, -6, -3], [-3, 0, 3], [-3, 0, -3]], "k_point": [0.23, -0.23, -0.25]}, "large": {"atoms": 512, "nearest_image_Å": 21.8}}}, "run_times": ["search of many r²SCAN relaxations, four at a time, in the small cell, 11 runs (64 to 65 atoms): 381 to 1,165 s each on 16 vCPUs (AMD EPYC, Intel Xeon).", "r²SCAN relaxation, in the main cell, 25 runs: 4 to 12 s each on one H100.", "HSE06 band edges, in the primitive cell (2 atoms): 6 s on 32 vCPUs (AMD EPYC).", "r²SCAN band edges, in the primitive cell, 2 runs (2 atoms): 5 to 24 s each on 32 vCPUs (AMD EPYC).", "HSE06 relaxation, in the main cell, 11 runs: 10 to 36 s each on one H100.", "r²SCAN single point, in the main cell on 2×2×2 k-points, 12 runs: 7 to 13 s each on one H100.", "r²SCAN single point, in the main cell, 5 runs: 4 to 6 s each on one H100.", "r²SCAN relaxation, in the large cell, 3 runs: 11 to 16 s each on one H100."]}